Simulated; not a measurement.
{"formula": "MgPt(BO3)2", "space_group": "R-3", "property": "band gap", "method": {"name": "HSE06, without phonons or spin–orbit coupling, but for the values that name the coupling", "program": "dft", "known_error": "We have no test on such crystals, and in our tests on nine compounds of Pd, Pt or Ir without moments, none an oxide, fluoride or chloride, HSE06 missed the measured gap by 0.3 eV on average, either way."}, "notes": ["If this gap lies between the filled and the empty d levels of Pt, excitations within that shell can absorb light far below it.", "HSE06's band edges were sought on its k-mesh, at points where the ground state's bands lie at or near their edges, and where its own levels pointed to a narrower gap. So a place that symmetry doesn't fix is usually taken from those bands, and is only rough.", "The change that spin–orbit coupling makes to the gap is from HSE06 made self-consistent with it.", "Coordinates of k are in the reciprocal axes of the conventional cell."], "structure": {"cell": {"a": 4.661, "c": 14.709}, "sites": [["Mg", "3a", 0, 0, 0], ["Pt", "3b", 0, 0, 0.5], ["B", "6c", 0, 0, 0.2441], ["O", "18f", 0.0046, 0.2971, 0.2469]], "relaxed_in": "r²SCAN", "starting_structure": "a calculated one, made by putting other elements into a structure from the Materials Project or the Crystallography Open Database and relaxing it with the learned potential PET-OMat"}, "values": {"band_gap_eV": 4.12, "gap_type": "indirect", "valence_top_at": "near k = (0.48, −0.07, 0.61)", "conduction_bottom_at": "near k = (0.09, 0.29, 0.33)", "least_direct_gap_eV": 4.24, "least_direct_gap_at": "near k = (0.44, −0.11, 0.54)", "band_gap_with_spin_orbit_eV": 4.16, "least_direct_gap_with_spin_orbit_eV": 4.28}, "ground_state": {"method": "r²SCAN", "program": "dft", "energy_above_hull_meV_per_atom": 1, "band_gap_eV": 2.75, "band_gap_with_spin_orbit_eV": 2.78, "magnetic_order": "none"}, "run_times": {"this_property": ["HSE06 single point with band energies, 2 runs (10 atoms): 10 s (50 k-points, bands at 3 k-points) and 12 s (100 k-points, bands at 5 k-points) on 16 vCPUs (AMD EPYC).", "HSE06+SOC single point with band energies (10 atoms, 50 k-points, bands at 3 k-points): 41 s on 16 vCPUs (AMD EPYC).", "Together these used 17 vCPU-minutes."]}}